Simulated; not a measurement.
{"formula": "CsRb2AsCl6", "space_group": "P2_1/c", "property": "relaxed structure and formation energy", "method": {"name": "r²SCAN+rVV10", "program": "dft"}, "notes": ["A learned potential took the relaxation's first steps, and DFT finished it. No distortion of lower symmetry was looked for, except any that an order of spins or orbitals brings, so the crystal may be unstable against one.", "The hull is built from a list of measured and predicted phases of these elements, in the same method. Most of those were relaxed by a learned potential and then loosely by DFT, which in a few left the potential's cell as it was.", "A label such as Cl1 counts that element's sites, in the structure's order.", "The formation energy is relative to bcc Cs, bcc Rb, grey As and Cl₂ molecules.", "The gap of a halide in r²SCAN+rVV10 is typically 25 to 35% too narrow, by our tests."], "structure": {"cell": {"a": 7.504, "b": 8.27, "c": 13.383, "beta": 128.11}, "sites": [["Cs", "2a", 0, 0, 0], ["Rb", "4e", 0.2759, 0.078, 0.7417], ["As", "2d", 0.5, 0, 0.5], ["Cl", "4e", 0.1452, 0.0737, 0.2867], ["Cl", "4e", 0.2728, 0.6584, 0.0456], ["Cl", "4e", 0.4512, 0.2486, 0.0885]], "relaxed_in": "r²SCAN+rVV10", "before_relaxation": {"source": "a calculated one from the Alexandria database", "space_group": "P2_1/c", "cell": {"a": 7.797, "b": 8.2, "c": 13.508, "beta": 124.3}, "sites": [["Cs", "2a", 0, 0, 0], ["Rb", "4e", 0.278, 0.0715, 0.7513], ["As", "2d", 0.5, 0, 0.5], ["Cl", "4e", 0.1707, 0.0498, 0.2945], ["Cl", "4e", 0.2991, 0.6677, 0.0587], ["Cl", "4e", 0.4227, 0.2432, 0.0743]]}}, "values": {"formation_energy_eV_per_atom": -1.732, "energy_above_hull_meV_per_atom": 65, "cohesive_energy_eV_per_atom": 3.07, "band_gap_eV": 3.8, "gap_is_direct": true, "least_direct_gap_eV": 3.8, "density_g_per_cm3": 3.01, "volume_Å3_per_atom": 32.67, "magnetic_order": "none", "dimensions_of_bonding": 3, "is_polar": false, "nearest_neighbours_Å": {"As–Cl": 2.5, "Rb–Cl": 3.2, "Cs–Cl": 3.32}, "neighbours": {"Cs": "6 Cl (2 at 3.32, 2 at 3.34 and 2 at 3.48 Å) [CsCl₆ octahedron, angles 77 to 103°]", "Rb": "7 Cl at 3.20 to 3.56 Å [1 more Cl at 4.21 Å]", "As": "6 Cl (2 at 2.50, 2 at 2.51 and 2 at 2.53 Å) [AsCl₆ octahedron]", "Cl1": "1 As at 2.50 Å, 2 Rb at 3.20 and 3.22 Å and 1 Cs at 3.34 Å", "Cl2": "1 As at 2.51 Å, 3 Rb (1 at 3.26, 1 at 3.53 and 1 at 3.56 Å) and 1 Cs at 3.32 Å", "Cl3": "1 As at 2.53 Å, 2 Rb at 3.30 and 3.36 Å and 1 Cs at 3.48 Å"}, "lowest_mixture_of_other_formulas": [{"formula": "Cs3As2Cl9", "space_group": "P-3m1", "share_of_atoms": 0.467, "formation_energy_eV_per_atom": -1.607, "structure_is_from": "the Materials Project"}, {"formula": "RbCl", "space_group": "Pm-3m", "share_of_atoms": 0.3, "formation_energy_eV_per_atom": -2.282, "structure_is_from": "the Materials Project"}, {"formula": "Rb3As2Cl9", "space_group": "P-3m1", "share_of_atoms": 0.233, "formation_energy_eV_per_atom": -1.555, "structure_is_from": "OQMD"}], "energy_above_that_mixture_meV_per_atom": 65}, "notes_on_the_results": {"notes": ["The RbCl in the mixture lies 5 meV per atom below its usual form, which is in space group Fm-3m (COD 9009736).", "Another structure of this formula, one from the Materials Project in space group Fm-3m, lies 79 meV per atom above the crystal.", "No moments survive from a start with parallel spins.", "The band gap is direct, at the zone-boundary point k = (0.5, 0, −1). The valence bands are as high at the zone-boundary point k = (0, 0.5, 0.5), to within 0.01 eV. Here k is in the reciprocal axes of the conventional cell."], "on_the_method": {"known_error": "On compounds with a large volume per atom in our tests, it missed measured formation enthalpies by 0.06 eV per atom and volumes by 1.7% on average. Its competing phases and elements may have used any of our builds. Put on one zero, their energies agreed within 0.13 meV per atom in nine of ten, but about one magnetic run in fifty ended in another state."}}, "run_times": {"relaxation_and_ground_state": ["The learned potential PET-MAD, first guess at the structure, which DFT may not use (20 atoms): 13 s on 4 vCPUs (AMD EPYC).", "r²SCAN+rVV10 single point, 2 runs (20 atoms): 6 s (60 k-points) and 21 s (18 k-points, spin-polarised) on 16 vCPUs.", "r²SCAN+rVV10 relaxation, 2 runs (20 atoms, 18 k-points): 12 s (2 steps) and 24 s (7 steps) on 16 vCPUs (Intel Xeon).", "r²SCAN+rVV10 single point with band energies, 2 runs (20 atoms, 18 k-points): 10 s (bands at 69 k-points) and 14 s (bands at 34 k-points) on 16 vCPUs.", "Together these used 24 vCPU-minutes."]}}